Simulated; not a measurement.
{"series": "cyclo[CH(CH(CH3)2)CH2CH2CH(CH3)CH2CH2]* → cyclo[C(CH(CH3)2)CH2CH2CH(CH3)CH2CH2]* + H*, on the clean faces of conductors", "what_changes": "the face", "about": "These values are gathered from the members' own records, and the series may have further members that aren't given here. A pair of members is compared in the methods that have both. The methods disagree on it if two put it in opposite orders, each by more than any stated margin, and it's otherwise too close to tell if one is within that margin. Signs are counted likewise. A percentage is null where the mean size is within the margin. Agreement between methods doesn't show that they're right.", "quantities": [{"quantity": "the reaction's energy, in eV", "methods_and_checks": ["Plane-wave PAW DFT. rev-vdW-DF2 made the structures and vibrations, from starts that learned potentials proposed, and r²SCAN+rVV10, optB88-vdW and RPBE are single points on those structures. optB88-vdW is close kin to rev-vdW-DF2, so their agreement shows little, and RPBE has no dispersion, so it binds large fragments too weakly. A star marks what is adsorbed. Each fragment is alone in its cell on a clean face, where a film that grows is crowded and rough. Energies are electronic, with no zero-point energy unless they say so. Against 9 binding energies of H, O and small molecules on Ru, Rh and Ir, derived from measurements, the mean absolute error was 0.33 eV (29% of the mean size) in rev-vdW-DF2, 0.49 (43%) in r²SCAN+rVV10, 0.33 (29%) in optB88-vdW and 0.29 (25%) in RPBE. In rev-vdW-DF2, all of them were too strong. RPBE's error is mostly that of NH₃ and two alkanes, which it binds too weakly or not at all. In rev-vdW-DF2, 7 differences between them of over 0.2 eV (0.61 on average) were 25% off, and 100% had the right sign. So rev-vdW-DF2 missed our pass mark (0.2 eV and 25%, with differences under 50% off and 85% right in sign). Trends between faces are barely tested. No measured case had a halogen, a precursor or a large ligand, or was on Mo or a compound."], "members": [{"member": "Ru(0001)", "rev-vdW-DF2": 0.18, "r²SCAN+rVV10": 0.04, "optB88-vdW": 0.36, "RPBE": 0.87}, {"member": "Ru(10-11)", "rev-vdW-DF2": 0.06, "r²SCAN+rVV10": -0.07, "optB88-vdW": 0.3, "RPBE": 0.4}, {"member": "Ru(10-15)", "rev-vdW-DF2": -0.18, "r²SCAN+rVV10": -0.21, "optB88-vdW": -0.07, "RPBE": 0.16}], "agreement": {"margin": 0.05, "all methods but RPBE": {"on_each_member's_sign": {"agree": 1, "disagree": 1, "too_close_to_tell": 1}, "on_each_pair's_order": {"agree": 3, "disagree": 0}}, "all methods": {"on_each_member's_sign": {"agree": 0, "disagree": 2, "too_close_to_tell": 1}, "on_each_pair's_order": {"agree": 3, "disagree": 0}}, "r²SCAN+rVV10 against rev-vdW-DF2": {"on_each_member's_sign": {"agree": 1, "disagree": 1, "too_close_to_tell": 1}, "on_each_pair's_order": {"agree": 3, "disagree": 0}, "mean_difference": -0.1, "mean_absolute_difference_as_percent_of_the_mean_size": 71.4, "mean_absolute_difference_in_changes_between_members_as_percent_of_their_mean_size": 30.6}, "optB88-vdW against rev-vdW-DF2": {"on_each_member's_sign": {"agree": 3, "disagree": 0}, "on_each_pair's_order": {"agree": 3, "disagree": 0}, "mean_difference": 0.177, "mean_absolute_difference_as_percent_of_the_mean_size": 126.2, "mean_absolute_difference_in_changes_between_members_as_percent_of_their_mean_size": 36.1}, "RPBE against rev-vdW-DF2": {"on_each_member's_sign": {"agree": 2, "disagree": 1}, "on_each_pair's_order": {"agree": 3, "disagree": 0}, "mean_difference": 0.457, "mean_absolute_difference_as_percent_of_the_mean_size": 326.2, "mean_absolute_difference_in_changes_between_members_as_percent_of_their_mean_size": 97.2}}}, {"quantity": "the barrier, as the rise from the reactants to the highest of them, the top and the products, in eV", "methods_and_checks": ["Plane-wave PAW DFT. rev-vdW-DF2 made the structures and vibrations, from starts that learned potentials proposed, and r²SCAN+rVV10, optB88-vdW and RPBE are single points on those structures. optB88-vdW is close kin to rev-vdW-DF2, so their agreement shows little, and RPBE has no dispersion, so it binds large fragments too weakly. A star marks what is adsorbed. Each fragment is alone in its cell on a clean face, where a film that grows is crowded and rough. Energies are electronic, with no zero-point energy unless they say so. Against 15 barriers of small molecules on Ru, Rh, Ir and NiAl, derived from measurements (three are those of functionals that match molecular beams, one of them RPBE), the mean absolute error was 0.41 eV (46% of the mean size) in rev-vdW-DF2, 0.50 (55%) in r²SCAN+rVV10, 0.35 (39%) in optB88-vdW and 0.16 (18%) in RPBE. On average rev-vdW-DF2 put the 7 from the gas 0.56 eV (77%) too low, the 5 splittings on the surface 0.29 eV (31%) too low and the 3 recombinations 0.28 eV (22%) too high. In rev-vdW-DF2, 29 differences between them of over 0.2 eV (0.87 on average) were 58% off, and 86% had the right sign. So rev-vdW-DF2 missed our pass mark (0.2 eV and 25%, with differences under 50% off and 85% right in sign). RPBE met it. Trends between faces are barely tested. No measured case had a halogen, a precursor or a large ligand, or was on Mo or a silicide."], "members": [{"member": "Ru(0001)", "rev-vdW-DF2": 0.96, "r²SCAN+rVV10": 0.93, "optB88-vdW": 1.1, "RPBE": 1.45}, {"member": "Ru(10-11)", "r²SCAN+rVV10": 1.27, "optB88-vdW": 1.41, "RPBE": 1.75}, {"member": "Ru(10-15)", "rev-vdW-DF2": 0.69, "r²SCAN+rVV10": 0.71, "optB88-vdW": 0.86, "RPBE": 0.96}]}]}